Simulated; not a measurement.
{"formula": "Ti5VRu6", "space_group": "Immm", "property": "orbital make-up of the electronic states", "method": {"name": "r²SCAN, with Löwdin's projections of the states", "program": "our DFT code", "known_error": "In our tests on 61 crystals, our DFT code and VASP agreed within 0.05 eV on a centre and 1 point on a share nine times in ten, but another choice of orbitals often changes a share by 10 to 60% of itself, and typically moves a centre by 0.1 eV, or by 0.3 for an early metal's d and 0.7 for a metal's p."}, "notes": ["Our DFT code projects the states on free atoms' orbitals, made orthogonal by Löwdin's method, and our own script averages over energy, so counts and shares are approximate.", "A shell's centre is the mean energy of the middle 80% of its filled states, over all its element's atoms, and its marks are the means around their 10% and 90% points. Its count includes its share of the bonds, so a formally empty shell has one too.", "Energies are from the Fermi level, and states are counted down to −12 eV, or −17 for Ti 3d and V 3d. A shell may have gaps between its marks, so its centre is a mean and needn't be a level. Weight in a distant band can pull a mark far out, and the centre too.", "Densities of states are of both spins, and are converged to about 5%, except beside narrow peaks and in dips. Those at the Fermi level are averaged over about 0.1 eV, so beside a steep edge they take in its tail.", "The rest of the states lies in shells that aren't named, such as most elements' outer s, or in no orbital, as between the atoms. Most metals' empty p shells aren't projected on, so their neighbours' counts and shares take in part of that weight."], "values": {"filled_shells": {"Ti 3d": {"electrons_per_atom": 2.8, "centre_eV": -2.95, "lower_mark_eV": -4.8, "upper_mark_eV": -1.1}, "V 3d": {"electrons_per_atom": 3.7, "centre_eV": -2.82, "lower_mark_eV": -4.7, "upper_mark_eV": -0.7}, "Ru 4d": {"electrons_per_atom": 7.4, "centre_eV": -3.3, "lower_mark_eV": -4.9, "upper_mark_eV": -1.7}}, "states_at_the_fermi_level_per_eV_per_atom": 0.32, "mean_states_per_eV_per_atom_in_ranges_from_the_fermi_level": {"−1.5 to 0 eV": 0.41, "−0.3 to 0 eV": 0.3, "0 to 0.3 eV": 0.49, "0 to 1.5 eV": 1.57}, "shares_at_the_fermi_level_percent": {"Ti 3d": 37, "Ru 4d": 25, "V 3d": 24, "the rest": 13}, "states_at_the_fermi_level_per_eV_per_atom_of_its_element": {"Ti 3d": 0.29, "V 3d": 0.95, "Ru 4d": 0.16}}, "structure": {"cell": {"a": 4.316, "b": 6.105, "c": 12.948}, "sites": [["Ti", "2a", 0, 0, 0], ["Ti", "4i", 0, 0, 0.3349], ["Ti", "4j", 0.5, 0, 0.1672], ["V", "2d", 0.5, 0, 0.5], ["Ru", "4h", 0, 0.2476, 0.5], ["Ru", "8l", 0, 0.2513, 0.1653]], "relaxed_in": "r²SCAN", "starting_structure": "a calculated one from the Alexandria database"}, "ground_state": {"method": "r²SCAN", "program": "our DFT code", "energy_above_hull_meV_per_atom": 8, "magnetic_order": "none"}, "notes_on_the_results": {"notes": ["Within 1.5 eV of the Fermi level the density of states, per eV and atom and averaged over about 0.1 eV, is highest (2.20) at +0.90 eV. Within 1.5 eV of the Fermi level it is lowest (0.16) at −0.35 eV."]}, "run_times": {"this_property": ["Our DFT code, r²SCAN single point with density of states (12 atoms, 9×9×9 k-mesh, 16×16×16 k-mesh for the density of states): 67 s on 16 vCPUs (AMD EPYC)."]}}